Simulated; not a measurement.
{"formula": "Mn3Sn", "space_group": "Cmcm", "property": "the elastic constants, and the bulk, shear and Young's moduli", "method": {"name": "small strains, starting from the crystal as relaxed in r²SCAN+D3", "program": "our DFT code", "run_in": "r²SCAN+D3", "as_run": ["Our DFT code strained the relaxed crystal, in r²SCAN+D3."], "by_quantity": ["elastic constant C₁₁, elastic constant C₁₂, elastic constant C₁₃, elastic constant C₃₃, elastic constant C₄₄, elastic constant C₆₆: r²SCAN+D3; in the listed cell's axes, as a mean over any domains of the calculated Cmcm structure"], "in_general": "The cell is strained slightly along each independent direction, its atoms are relaxed, and the elastic constants are read from the stresses, in the ground state's own method and magnetic order. The moduli are Hill's means for a dense polycrystal at 0 K. They say how a perfect crystal gives at first, and nothing of when it yields or breaks. Our DFT code, VASP or ABINIT gives the forces and stresses, and our own scripts fit the constants to them. Outside our DFT code they also relax the atoms, and they correct VASP's stress for its cutoff.", "caveats": ["Real crystals have a little extra Mn on the Sn sites. This is the ideal Mn₃Sn."]}, "notes": ["Our DFT code strained the relaxed crystal, in r²SCAN+D3."], "values": {"bulk_modulus_in_GPa": 73, "shear_modulus_in_GPa": 43, "Young's_modulus_in_GPa": 108}, "structure": {"cell": {"a": 5.704, "b": 9.835, "c": 4.638}, "sites": [["Mn", "4c", 0, 0.1491, 0.25], ["Mn", "8g", 0.2484, 0.9129, 0.25], ["Sn", "4c", 0, 0.6687, 0.25]], "relaxed_in": "r²SCAN+D3", "starting_structure": "a measured one from the Crystallography Open Database"}, "notes_on_the_results": {"notes": ["Elastic constants in GPa (atoms relaxed under strains of about 2%, x along a and y in the plane of a and b): C₁₁ = 124, C₁₂ = 40.8, C₁₃ = 44.5, C₂₂ = 131, C₂₃ = 39.6, C₃₃ = 154, C₄₄ = 36.6, C₅₅ = 41.4, C₆₆ = 43.8.", "A polycrystal, by Hill's mean: bulk modulus 72.8 GPa, shear modulus 43.0 GPa, Young's modulus 108 GPa, Poisson's ratio 0.25."]}, "run_times": {"this_calculation": ["Our DFT code, r²SCAN+D3 relaxation in a fixed cell for the elastic constants, 7 runs (16 atoms, 858 k-points, spin-polarised): from 3.6 min (3 steps) to 14 min (4 steps) on 16 vCPUs, summing to 71 min."]}}